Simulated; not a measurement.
{"formula": "GaSbO4", "space_group": "P2_1/c", "property": "electric field gradients and quadrupole couplings", "method": {"name": "r²SCAN", "program": "dft", "known_error": "In our tests on 74 crystals, 83 quadrupole couplings of various elements lay typically 10% from the measured ones, and within 25% four times in five, though small ones can be far off."}, "notes": ["The gradients are for atoms at rest. Vzz is the tensor's principal value of largest size. A coupling is the size of eQVzz/h, for the isotope's tabulated quadrupole moment Q (Stone, IAEA, INDC(NDS)-0833, 2021). A site's number counts its element's sites in the structure's order.", "Spin–orbit coupling is left out, which can move the gradients at and beside Sb. In our tests it moved some heavy elements' by next to nothing, and Bi's in Bi₂Se₃ by over half.", "The remaining notes are on the crystal's structure and ground state.", "The gap in r²SCAN is typically 20 to 30% too narrow, by our tests."], "structure": {"cell": {"a": 5.514, "b": 4.626, "c": 5.552, "beta": 113.59}, "sites": [["Ga", "2a", 0, 0, 0], ["Sb", "2d", 0.5, 0, 0.5], ["O", "4e", 0.1561, 0.193, 0.3457], ["O", "4e", 0.3465, 0.6982, 0.6528]], "relaxed_in": "r²SCAN", "starting_structure": "a calculated one from the Alexandria database"}, "values": {"sites": {"Ga": {"Vzz_1e21_V_per_m2": -3.58, "asymmetry": 0.22, "isotope": "69Ga", "quadrupole_coupling_size_MHz": 14.8, "highest_NQR_line_MHz": 7.47}, "Sb": {"Vzz_1e21_V_per_m2": -12.4, "asymmetry": 0.15, "Vzz_axis": "towards a neighbouring O", "isotope": "121Sb", "quadrupole_coupling_size_MHz": 163, "highest_NQR_line_MHz": 48.6}, "O1": {"Vzz_1e21_V_per_m2": -11.6, "asymmetry": 0.61, "isotope": "17O", "quadrupole_coupling_size_MHz": 7.21, "highest_NQR_line_MHz": 2.04}, "O2": {"Vzz_1e21_V_per_m2": -11.3, "asymmetry": 0.55, "isotope": "17O", "quadrupole_coupling_size_MHz": 6.97, "highest_NQR_line_MHz": 1.98}}}, "ground_state": {"method": "r²SCAN", "program": "dft", "energy_above_hull_meV_per_atom": 0, "magnetic_order": "none"}, "notes_on_the_results": {"notes": ["By Löwdin's projections, Sb's p orbital along the axis of Vzz holds 0.58 electrons, and the two across it 0.57 each on average. These counts move charge from anions to cations, so they compare only between sites with like neighbours, and to about 0.03 electron. In our tests an imbalance of under 0.2 electron followed the gradient poorly."]}, "run_times": {"this_property": ["r²SCAN single point with electric field gradients (12 atoms, 288 k-points): 17 s on 4 vCPUs (AMD EPYC).", "r²SCAN single point (12 atoms, 288 k-points): 21 s on 4 vCPUs (AMD EPYC).", "Together these used 2.5 vCPU-minutes."]}}